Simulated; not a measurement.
{"formula": "Na2NiV2O4F6·2H2O", "space_group": "P2_1/c", "property": "phonon spectrum", "method": {"name": "harmonic phonons by finite displacements in r²SCAN+U", "program": "The DFT code for the forces and phonopy 4.13 for the interpolation, with our own scripts for the force constants and sums", "known_error": "In our tests of r²SCAN on magnetic insulators, mostly with a U, the highest optical frequency at Γ, without any longitudinal shift, was typically 1% from the measured one and at worst 35% (17 crystals), and the entropy, which lacks the spins' part, up to 22% too low (4)."}, "notes": ["The force constants are from frozen waves at 8 distinct wavevectors, on a superlattice that is at least 10 Å across.", "The LO–TO splitting is from Born charges and ε∞ found by perturbation theory with PBEsol+U, on the crystal as relaxed in PBEsol+U, with a U of 6.2 eV on Ni and 2.4 eV on V, so the longitudinal modes and the highest frequency are less sure than the rest.", "The sums over the modes are given whether or not the crystal survives to each temperature, and leave out anharmonicity, thermal expansion and the spins' part.", "An instability between the calculated wavevectors could be missed, as could a weak one to a uniform strain.", "The Debye temperature is that of a Debye spectrum with the same mean frequency, and can lie far from the usual one, which rests on the sound waves.", "The dispersion's lines are in the reciprocal axes of the conventional cell, and run from Γ up to the wave that doubles the primitive cell. A point with * is interpolated, which is least sure for the lowest branches, and can make a real mode imaginary. At ζ = 0 the longitudinal modes have their shift for that direction. Only the lowest and the highest modes are listed, and … stands for the rest.", "Wavevectors q are in the reciprocal axes of the conventional cell.", "The remaining notes are on the crystal's structure and ground state.", "In our tests on oxides of divalent Mn or Ni, the gap in r²SCAN with a U was mostly too narrow, by up to 1.8 eV.", "r²SCAN+U can choose the wrong magnetic order, or give one to a crystal that really has none."], "caution": "The crystal's structure or ground state is in some doubt; see the notes after the results.", "values": {"has_imaginary_modes": false, "highest_frequency_cm-1": 3631, "optical_frequencies_at_gamma_cm-1": [53, 55, 78, 87, 90, 100, 114, 116, 116, 122, 123, 127, 129, 132, 135, 142, 144, 146, 152, 154, 158, 162, 165, 172, 173, 174, 193, 195, 199, 203, 209, 210, 215, 217, 219, 221, 225, 226, 229, 231, 232, 235, 236, 241, 242, 242, 248, 248, 252, 256, 278, 283, 284, 288, 291, 293, 298, 310, 315, 324, 335, 336, 337, 347, 347, 348, 353, 355, 364, 367, 368, 370, 371, 373, 377, 378, 394, 394, 409, 413, 416, 428, 428, 440, 447, 458, 506, 510, 517, 519, 537, 558, 576, 584, 621, 726, 729, 757, 760, 793, 809, 824, 856, 878, 880, 903, 906, 964, 966, 994, 995, 1608, 1616, 1645, 1646, 3485, 3485, 3574, 3582, 3613, 3613, 3628, 3631], "frequencies_at_zone_boundary_cm-1": {"q = (0, 0, 1/2)": [36, 36, 50, 50, 70, 70, 83, 83, 94, 94, 115, 115, 120, 120, 122, 122, 142, 142, 146, 146, 150, 150, 160, 160, 165, 165, 174, 174, 183, 183, 194, 194, 205, 205, 215, 215, 220, 220, 225, 225, 226, 226, 232, 232, 239, 239, 242, 242, 247, 247, 253, 253, 260, 260, 286, 286, 290, 290, 299, 299, 315, 315, 329, 329, 337, 337, 344, 344, 351, 351, 364, 364, 366, 366, 371, 371, 377, 377, 390, 390, 402, 402, 415, 415, 429, 429, 443, 443, 496, 496, 519, 519, 533, 533, 568, 568, 624, 624, 728, 728, 760, 760, 801, 801, 858, 858, 878, 878, 904, 904, 965, 965, 995, 995, 1617, 1617, 1645, 1645, 3485, 3485, 3581, 3581, 3613, 3613, 3630, 3630], "q = (1/2, 0, 0)": [45, 49, 50, 75, 76, 76, 81, 97, 101, 109, 115, 119, 120, 121, 124, 132, 135, 138, 139, 147, 152, 152, 155, 157, 160, 171, 174, 176, 177, 190, 192, 193, 194, 194, 202, 205, 216, 220, 224, 228, 229, 229, 233, 235, 240, 240, 247, 247, 250, 250, 250, 254, 260, 268, 270, 275, 282, 298, 303, 312, 318, 321, 322, 323, 340, 341, 342, 348, 353, 354, 355, 359, 367, 369, 370, 375, 376, 387, 390, 392, 405, 408, 408, 413, 417, 417, 443, 454, 464, 510, 512, 531, 533, 544, 571, 573, 579, 615, 727, 729, 755, 761, 793, 814, 823, 846, 887, 888, 898, 900, 982, 987, 994, 998, 1610, 1612, 1645, 1648, 3485, 3485, 3574, 3580, 3614, 3623, 3628, 3630], "q = (1/2, 0, 1/2)": [60, 60, 63, 63, 75, 75, 94, 94, 100, 100, 105, 105, 126, 126, 135, 135, 137, 137, 142, 142, 149, 149, 159, 159, 165, 165, 173, 173, 180, 180, 193, 193, 197, 197, 203, 203, 217, 217, 223, 223, 232, 232, 238, 238, 243, 243, 246, 246, 249, 249, 253, 253, 260, 260, 274, 274, 284, 284, 303, 303, 320, 320, 327, 327, 336, 336, 345, 345, 353, 353, 359, 359, 367, 367, 376, 376, 384, 384, 389, 389, 404, 404, 410, 410, 417, 417, 449, 449, 485, 485, 533, 533, 542, 542, 564, 564, 604, 604, 728, 728, 758, 758, 804, 804, 839, 839, 886, 886, 900, 900, 989, 989, 990, 990, 1612, 1612, 1647, 1647, 3485, 3485, 3578, 3578, 3617, 3617, 3629, 3629], "q = (1/2, 1/2, 0)": [69, 69, 83, 83, 87, 87, 91, 91, 105, 105, 113, 113, 130, 130, 133, 133, 144, 144, 149, 149, 158, 158, 164, 164, 169, 169, 172, 172, 180, 180, 191, 191, 199, 199, 204, 204, 208, 208, 214, 214, 223, 223, 231, 231, 236, 236, 238, 238, 253, 253, 257, 257, 265, 265, 282, 282, 288, 288, 297, 297, 328, 328, 335, 335, 343, 343, 348, 348, 357, 357, 361, 361, 372, 372, 373, 373, 384, 384, 392, 392, 397, 397, 412, 412, 429, 429, 434, 434, 449, 449, 518, 518, 527, 527, 558, 558, 579, 579, 754, 754, 762, 762, 801, 801, 820, 820, 918, 918, 943, 943, 973, 973, 999, 999, 1629, 1629, 1635, 1635, 3535, 3535, 3538, 3538, 3623, 3623, 3624, 3624], "q = (0, 1/2, 0)": [69, 69, 80, 80, 83, 83, 89, 89, 102, 102, 113, 113, 123, 123, 135, 135, 143, 143, 146, 146, 152, 152, 159, 159, 166, 166, 172, 172, 181, 181, 192, 192, 198, 198, 205, 205, 214, 214, 219, 219, 228, 228, 231, 231, 242, 242, 248, 248, 250, 250, 254, 254, 261, 261, 269, 269, 293, 293, 316, 316, 321, 321, 329, 329, 346, 346, 352, 352, 356, 356, 363, 363, 369, 369, 377, 377, 382, 382, 397, 397, 398, 398, 411, 411, 429, 429, 429, 429, 452, 452, 515, 515, 522, 522, 557, 557, 584, 584, 754, 754, 762, 762, 802, 802, 824, 824, 913, 913, 927, 927, 981, 981, 1008, 1008, 1629, 1629, 1634, 1634, 3535, 3535, 3538, 3538, 3623, 3623, 3623, 3623], "q = (0, 1/2, 1/2)": [75, 75, 77, 77, 85, 85, 85, 85, 106, 106, 109, 109, 134, 134, 134, 134, 140, 140, 140, 140, 147, 147, 159, 159, 165, 165, 177, 177, 186, 186, 196, 196, 196, 196, 204, 204, 213, 213, 215, 215, 231, 231, 232, 232, 242, 242, 245, 245, 250, 250, 251, 251, 264, 264, 267, 267, 289, 289, 315, 315, 325, 325, 327, 327, 348, 348, 350, 350, 360, 360, 364, 364, 368, 368, 377, 377, 386, 386, 390, 390, 398, 398, 419, 419, 424, 424, 434, 434, 450, 450, 517, 517, 520, 520, 557, 557, 583, 583, 757, 757, 759, 759, 802, 802, 824, 824, 916, 916, 925, 925, 981, 981, 1007, 1007, 1630, 1630, 1632, 1632, 3535, 3535, 3538, 3538, 3623, 3623, 3624, 3624], "q = (1/2, 1/2, 1/2)": [81, 81, 83, 83, 89, 89, 94, 94, 95, 95, 114, 114, 124, 124, 136, 136, 139, 139, 152, 152, 154, 154, 165, 165, 169, 169, 174, 174, 181, 181, 197, 197, 200, 200, 202, 202, 208, 208, 214, 214, 222, 222, 224, 224, 236, 236, 244, 244, 252, 252, 256, 256, 266, 266, 281, 281, 284, 284, 296, 296, 328, 328, 337, 337, 347, 347, 348, 348, 357, 357, 359, 359, 371, 371, 380, 380, 380, 380, 392, 392, 395, 395, 415, 415, 431, 431, 438, 438, 443, 443, 518, 518, 526, 526, 557, 557, 579, 579, 757, 757, 759, 759, 801, 801, 819, 819, 920, 920, 942, 942, 973, 973, 999, 999, 1630, 1630, 1635, 1635, 3535, 3535, 3538, 3538, 3623, 3623, 3625, 3625]}, "dispersion_cm-1": {"(ζ, 0, 0)": {"ζ = 0": [0, 0, 0, 53, 55, 78, 87, 90, 100, 114, 116, 117, 122, 123, 127, 129, 134, "…", 3582, 3613, 3626, 3628, 3631], "ζ = 1/4*": [24, 31, 53, 61, 80, 80, 81, 82, 101, 102, 114, 117, 118, 122, 128, "…", 3581, 3614, 3625, 3628, 3630], "ζ = 1/2": [45, 49, 50, 75, 75, 76, 81, 97, 101, 109, 115, 119, 119, 121, 124, "…", 3580, 3614, 3623, 3627, 3630]}, "(0, ζ, 0)": {"ζ = 0": [0, 0, 0, 53, 55, 78, 87, 90, 100, 114, 116, 116, 122, 124, 129, 132, 133, "…", 3582, 3613, 3613, 3630, 3631], "ζ = 1/4*": [43, 52, 58, 63, 76, 88, 90, 92, 99, 101, 112, 114, 119, 123, 125, "…", 3567, 3616, 3617, 3628, 3629], "ζ = 1/2": [69, 69, 80, 80, 83, 83, 89, 89, 102, 102, 113, 113, 123, 123, 135, 135, 143, 143, 146, 146, 152, 152, 159, 159, 166, 166, 172, 172, 181, 181, "…", 1634, 1634, 3535, 3535, 3538, 3538, 3623, 3623, 3623, 3623]}, "(0, 0, ζ)": {"ζ = 0": [0, 0, 0, 53, 55, 78, 87, 90, 100, 114, 116, 119, 122, 123, 127, 129, 133, "…", 3582, 3613, 3617, 3628, 3631], "ζ = 1/4*": [19, 26, 37, 50, 62, 70, 87, 92, 95, 105, 116, 117, 119, 122, 122, "…", 3581, 3613, 3616, 3629, 3630], "ζ = 1/2": [36, 36, 50, 50, 70, 70, 83, 83, 94, 94, 115, 115, 120, 120, 122, 122, 142, 142, 146, 146, 150, 150, 160, 160, 165, 165, 174, 174, 183, 183, "…", 1645, 1645, 3485, 3485, 3581, 3581, 3613, 3613, 3630, 3630]}}, "density_of_states": {"bin_width_cm-1": 200, "percent_of_modes": [26, 38, 13, 4, 8, 1, 0, 0, 3, 0, 0, 0, 0, 0, 0, 0, 0, 3, 3]}, "mean_frequency_cm-1": 602, "mean_frequency_by_element_cm-1": {"Na": 191, "Ni": 212, "V": 394, "O": 444, "H": 1695, "F": 303}, "debye_temperature_of_the_mean_frequency_K": 1155, "widest_gap_cm-1": 1837, "branch_groups": [{"branches": 98, "range_cm-1": [0, 627], "kinetic_energy_percent": {"F": 37, "O": 29, "Na": 12, "V": 10}}, {"branches": 4, "range_cm-1": [726, 765], "kinetic_energy_percent": {"H": 93}}, {"branches": 4, "range_cm-1": [793, 858], "kinetic_energy_percent": {"H": 85, "O": 13}}, {"branches": 4, "range_cm-1": [878, 944], "kinetic_energy_percent": {"O": 71, "V": 23}}, {"branches": 4, "range_cm-1": [964, 1012], "kinetic_energy_percent": {"O": 77, "V": 21}}, {"branches": 4, "range_cm-1": [1608, 1648], "kinetic_energy_percent": {"H": 93}}, {"branches": 4, "range_cm-1": [3485, 3582], "kinetic_energy_percent": {"H": 95}}, {"branches": 4, "range_cm-1": [3611, 3631], "kinetic_energy_percent": {"H": 94}}], "zero_point_energy_meV_per_atom": 112.0, "vibrational_free_energy_meV_per_atom": {"50 K": 112, "100 K": 110, "200 K": 101, "298 K": 86, "600 K": 4, "1000 K": -154}, "vibrational_entropy_J_per_K_mol_atoms": {"50 K": 1.2, "100 K": 4.7, "200 K": 12.3, "298 K": 18.6, "600 K": 32.2, "1000 K": 43.4}, "isochoric_heat_capacity_J_per_K_mol_atoms": {"50 K": 2.7, "100 K": 7.8, "200 K": 14.2, "298 K": 17.4, "600 K": 21.1, "1000 K": 22.6}, "isochoric_specific_heat_at_298_K_J_per_g_K": 0.868, "mean_on_site_force_constant_N_per_m": {"Na": 57, "Ni": 199, "V": 708, "O": 388, "H": 277, "F": 126}, "rms_displacement_along_one_axis_at_298_K_Å": {"Na": 0.129, "Ni": 0.09, "V": 0.085, "O": 0.118, "H": 0.22, "F": 0.115}, "rms_displacement_along_one_axis_at_0_K_Å": {"Na": 0.068, "Ni": 0.043, "V": 0.04, "O": 0.066, "H": 0.155, "F": 0.064}, "rms_displacement_by_axis_at_298_K_Å": {"Na": {"a": 0.159, "b": 0.108, "c": 0.115}, "Ni": {"a": 0.086, "b": 0.085, "c": 0.098}, "V": {"a": 0.079, "b": 0.083, "c": 0.093}, "O": {"a": 0.11, "b": 0.118, "c": 0.125}, "H": {"a": 0.207, "b": 0.26, "c": 0.186}, "F": {"a": 0.117, "b": 0.119, "c": 0.107}}}, "structure": {"cell": {"a": 8.148, "b": 5.217, "c": 10.263, "beta": 89.33}, "sites": [["Na", "4e", 0.4525, 0.0414, 0.8366], ["Ni", "2a", 0, 0, 0], ["V", "4e", 0.2875, 0.5314, 0.9905], ["O", "4e", 0.0447, 0.56, 0.6968], ["O", "4e", 0.1384, 0.1718, 0.5098], ["O", "4e", 0.2035, 0.6917, 0.449], ["H", "4e", -0.0072, 0.5944, 0.2579], ["H", "4e", 0.1616, 0.5687, 0.7153], ["F", "4e", 0.3216, 0.6238, 0.163], ["F", "4e", 0.3423, 0.0652, 0.3172], ["F", "4e", 0.4722, 0.2242, 0.5297]], "relaxed_in": "r²SCAN+U (U = 2.4 eV on Ni and 1 eV on V)", "starting_structure": "a calculated one from the Materials Project"}, "ground_state": {"method": "r²SCAN+U", "program": "dft", "energy_above_hull_meV_per_atom": 0, "magnetic_order": "ferromagnetic", "kind_of_order_is_decided_in_this_method": false}, "notes_on_the_results": {"notes": ["The optical frequencies at Γ are without the shift of the longitudinal modes, which takes none above the highest.", "The zone's boundary is listed only where a wave doubles the cell. The softest mode there has 29% of its kinetic energy on F, 25% on V, 21% on O and 15% on Ni, and moves the atoms mostly along a. H moves furthest.", "The forces are those of its calculated ferromagnetic order at 0 K.", "The remaining notes are on the crystal's structure and ground state.", "The magnetic order is undecided, since the lowest states are too close to rank with confidence."]}, "run_times": {"this_property": ["r²SCAN+U single point, 294 runs (spin-polarised): from 17 s (42 atoms, 32 k-points) to 3.0 min (84 atoms, 16 k-points) on 16 vCPUs, summing to 7.6 h.", "PBEsol+U single point, 2 runs (42 atoms, spin-polarised): 16 s (24 k-points) and 35 s (96 k-points) on 16 vCPUs (Intel Xeon).", "PBEsol+U relaxation (42 atoms, 24 k-points, spin-polarised, 8 steps): 44 s on 16 vCPUs (Intel Xeon).", "PBEsol+U single point with band energies, 3 runs (42 atoms, 96 k-points, spin-polarised): from 42 s (bands at 10 k-points) to 79 s (bands at 73 k-points) on 16 vCPUs (Intel Xeon), summing to 2.8 min.", "PBEsol+U DFPT permittivity and Born charges with their ground state (42 atoms, 40 k-points, further k-points of its own for the field's response, spin-polarised): 2.6 min on 16 vCPUs (Intel Xeon).", "phonopy, phonon spectrum and thermal properties from given force constants (42 atoms): 41 s on 4 vCPUs (Intel Xeon).", "phonopy, phonon density of states from given force constants (42 atoms): 11 s on 4 vCPUs (Intel Xeon).", "phonopy, phonon dispersion from given force constants (42 atoms): 3 s on 4 vCPUs (Intel Xeon).", "Together these used 123 vCPU-hours."]}}